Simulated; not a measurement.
{"title": "the first reaction of H₂O₂ near the Si–Si chain bond of (*Si)(*SiH)₂SiH, on Si(110), with one H on each top Si atom", "sort": "an etchant's first reaction at a bond", "process": "chemical etching, by neutral molecules or atoms in a vacuum, with no ions, light or solvent", "equation": "the surface + H₂O₂(g) → H₂O (near the surface, with no covalent bond to it) + O (on the site's own Si49 and its neighbour Si56), with the surface's Si49–Si56 (the named bond) parted", "notation": "A star marks an atom that is bound to the rest of the solid, a dot a dangling bond, and (g) one molecule or atom in the gas.", "surface": "Si(110), with one H on each top Si atom.", "molecules": ["H₂O₂, hydrogen peroxide"], "method": {"slab": "The slab was cut from the bulk crystal, with 5 atomic layers and an H-capped back. The lowest layer and its H are held. For this record DFT relaxed all but the 24 held atoms of the slab's 84 (Si₆₀H₂₄), in a periodic cell of 11.53 by 10.87 Å at 90° (1.25 nm²) that is 25 Å high. The cell's sides and the held atoms' places were set beforehand, with our DFT code, another plane-wave PAW code.", "dft": "Plane-wave PAW DFT in VASP 6.6.1, with a cutoff of 500 eV, a 2×2 mesh of k-points shifted from Γ by 0.5 and 0.5 of a step, Gaussian smearing of 0.01 eV and a dipole correction. Each gas is one molecule in a box, at the same cutoff. The PAW datasets are VASP's H_GW, O_GW_new and Si, whose projectors are applied in real space on slabs. Structures were converged on r²SCAN+rVV10's own forces, to 0.03 eV/Å unless a doubt says otherwise, by our optimiser, in which a learned potential only chooses the next point. Each energy is then a single point from a fresh start, with its total moment held at a whole number. Where a closed shell on a slab had orbitals that polarise easily, or a narrow gap, a start with opposed moments was tried too, and a triplet if that won, if the gap was narrow or, in r²SCAN+rVV10, if one atom had filled and empty levels close together. A molecule with a small gap was tried at other total moments. Other methods began from r²SCAN+rVV10's moments, and on a slab kept an open shell's total. The lowest state is given, and that search can miss a lower one. The values in HSE06-D3(BJ), rev-vdW-DF2 and RPBE are such single points on r²SCAN+rVV10's structures, and not those methods' own minima or saddles. RPBE has no dispersion term, so can put a state that dispersion binds, as it does a large adsorbed molecule, far too high. Short launches in RPBE start each run, seed its spins, and print the charges of r²SCAN+rVV10's orbitals, which they then hold still. Their energies and forces, of which VASP can warn, aren't used. HSE06's exact exchange is on VASP's coarser grid (PRECFOCK = Fast), which by an estimate puts about 1% of such cases off by 0.02 to 0.05 eV, or over 10% of a small value.", "search": "Paths were searched with the potential PET-MAD (PET-MAD-S 1.6, learned from r²SCAN without spin), with D3(BJ) added. From 5 choices of reacting atoms it relaxed 112 poses with the bonds half made, tried to climb from 20 of them to saddles, and drove the bonds from 10 other starts, and found 21 paths, repeats included. The choices were of these sorts: end on; side on. 4 of the lowest paths were then tried in DFT. The record gives one that runs downhill from the gas if there is one, and otherwise the lowest, preferring those without side reactions. Each saddle has a negative curvature in DFT, and was followed down on both sides. A lower path, or another reaction altogether, may exist. Any barrier between the gas and the path's start wasn't searched for in DFT. Beside those counts, a second search from 40 new starts, with another learned potential, offered DFT no further path. Paths that begin after some other reaction were refused.", "clusters": "A value “on a cluster” is the slab's in HSE06-D3(BJ), plus the named method's less HSE06-D3(BJ)'s on H16O2Si6, which is cut from each structure around the reacting atoms, with H on its 10 cut bonds. A gas is its own cluster. Those runs are PySCF's, all-electron and scalar-relativistic (X2C), with density fitting and no counterpoise correction. The functionals are in x2c-TZVPPall with added diffuse functions, and the VV10 and rVV10 terms are evaluated on densities that were converged without them. CCSD(T) is on restricted Hartree–Fock orbitals in x2c-TZVPPall, with a frozen core, and without the empty natural orbitals that MP2 and HSE06 hardly fill. MP2 adds those orbitals and the step to x2c-QZVPPall with diffuse functions, without extrapolating. Whatever the cluster leaves out, such as most of a molecule's binding by dispersion, stays the hybrid's. As a test of the cut, the change from r²SCAN+rVV10 to HSE06-D3(BJ) in the reaction energy differs by 0.01 eV between cluster and slab, or 0% of that value. In six steps of deposition, ωB97M-V's values on a cluster lay a mean 0.07 eV (6%) from its values on the whole slab in our DFT code, mostly binding more, and 0.19 eV (25%) for one adsorption.", "zero_point_terms": "They are harmonic, from the vibrations of 11 atoms at and around the reacting bonds, with all the others held. DFT's are from central differences of 0.03 Å, which soften the turning of an X–H, so that a free H₂'s or HF's reads up to about 200i cm⁻¹. "}, "known_errors": ["Where 17 saddles from the same search were set against experiments, mostly for small molecules on silicon and metals, r²SCAN+rVV10's energy from the gas was off by 0.38 eV on average (70% of their mean size), and too low in 16. Against seven measured activation energies of eliminations from silanes, halodisilanes and germanes in the gas, r²SCAN+rVV10 with zero-point terms was off by 0.18 eV on average (8%), and missed our mark on the changes between like reactions (0.28 eV off, or about 100% of their mean size). On those molecules ωB97M-V (7%) and CCSD(T) (5%) met our marks. The highest step of one atom's removal didn't predict the measured activation energies of eight whole etches of Si and SiO₂, and missed our mark. Three of those, all by halogens or their atoms, had a stage for which no path to a stable product was found, and the other five were off by 0.8 eV on average (about 80%). These checks, and any counts of repeated searches, are from calculations in our DFT code, another code. The quickest 26 of 28 steps that were searched afresh in both codes had the same sort of outcome, though in one a search found only a part of the path. Their r²SCAN+rVV10 barriers and other energies differed by a mean 0.018 eV (under 2%), and by at most 0.05 eV but for two reaction energies (0.13 and 0.28 eV), whose searches probably found different products. The other 2 weren't compared.", "In a random 44 steps with a whole barrier, a harder search from another seed moved that by a mean 0.04 eV (3%), and lowered no highest saddle by over 0.05 eV, but in two it found only a barrier 0.3 or 0.5 eV (5 or 48%) higher. Of eight with a partial or stray path, it lowered one by 1.05 eV (75% of those barriers' mean). Of 11 with no barrier, it gave a saddle in one. ", "Energies are electronic ones, extrapolated to no smearing, with no zero-point, thermal or entropy terms and no spin–orbit coupling. They hold for this slab and coverage, and the slab's size wasn't varied for this case.", "Only this bond was searched, so the etchant may react more easily at another. "], "doubts": ["Some of these results are doubtful; see the notes after them."], "reacting_bonds": {"mechanism_searched": "A search for the cleavage of just this bond found no path from the whole etchant and surface. So this one asked only for one O–O bond's parting beside it, and the equation tells what followed.", "how_the_search_began": "end on", "bonds_to_break": ["O85–O86"], "pairs_that_the_search_drew_together": ["Si49–O85"]}, "outcome": "One saddle was found on the path.", "values": [{"quantity": "barrier", "definition": "The energy of the saddle less that of the path's start.", "eV": {"r²SCAN+rVV10": 0.8, "CCSD(T) on a cluster": null, "HSE06-D3(BJ)": 1.22, "rev-vdW-DF2": 0.61, "RPBE": 0.78, "ωB97M-V on a cluster": null}, "agreement": "The slab's 3 methods with dispersion span 0.61 eV, or 76% of r²SCAN+rVV10's value.", "zero_point_term_to_add_eV": {"r²SCAN+rVV10": -0.05}}, {"quantity": "saddle's energy from the gas", "definition": "The energy of the saddle less that of the reactants apart. It's negative where the saddle lies below the gas's level.", "eV": {"r²SCAN+rVV10": 0.6, "CCSD(T) on a cluster": null, "HSE06-D3(BJ)": 1.07, "rev-vdW-DF2": 0.43, "RPBE": 0.85, "ωB97M-V on a cluster": null}, "agreement": "The slab's 3 methods with dispersion agree on the sign, and span 0.64 eV, or 107% of r²SCAN+rVV10's value. RPBE, without dispersion, has the same sign as r²SCAN+rVV10.", "zero_point_term_to_add_eV": {"r²SCAN+rVV10": -0.03}}, {"quantity": "reverse barrier", "definition": "The energy of the saddle less that of the path's end.", "eV": {"r²SCAN+rVV10": 5.42, "CCSD(T) on a cluster": null, "HSE06-D3(BJ)": 5.75, "rev-vdW-DF2": 4.94, "RPBE": 4.85, "ωB97M-V on a cluster": null}, "agreement": "The slab's 3 methods with dispersion span 0.81 eV, or 15% of r²SCAN+rVV10's value.", "zero_point_term_to_add_eV": {"r²SCAN+rVV10": -0.08}}, {"quantity": "largest rise", "definition": "Each method's own largest rise from one state to a later one, between the reactants and the products, among the states that it calculated. In r²SCAN+rVV10 it's from the path's start to the saddle.", "eV": {"r²SCAN+rVV10": 0.8, "CCSD(T) on a cluster": null, "HSE06-D3(BJ)": 1.22, "rev-vdW-DF2": 0.61, "RPBE": 0.85, "ωB97M-V on a cluster": null}, "agreement": "The slab's 3 methods with dispersion span 0.61 eV, or 76% of r²SCAN+rVV10's value.", "zero_point_term_to_add_eV": {"r²SCAN+rVV10": -0.05}}, {"quantity": "adsorption energy", "definition": "The energy of the path's start less that of the reactants apart. It's negative where the gas binds, before it reacts. Only places near the reacting sites were searched.", "eV": {"r²SCAN+rVV10": -0.2, "CCSD(T) on a cluster": -0.17, "HSE06-D3(BJ)": -0.16, "rev-vdW-DF2": -0.18, "RPBE": 0.08, "ωB97M-V on a cluster": -0.18}, "agreement": "The slab's 3 methods with dispersion agree on the sign, and span 0.04 eV, or 20% of r²SCAN+rVV10's value. RPBE, without dispersion, has the opposite sign to r²SCAN+rVV10.", "zero_point_term_to_add_eV": {"r²SCAN+rVV10": 0.02}}, {"quantity": "reaction energy", "definition": "The energy of the path's end less that of the reactants apart. It's negative where the step releases energy. The product is the minimum in which this path ends, and may not be the lowest.", "eV": {"r²SCAN+rVV10": -4.82, "CCSD(T) on a cluster": -4.96, "HSE06-D3(BJ)": -4.68, "rev-vdW-DF2": -4.51, "RPBE": -3.99, "ωB97M-V on a cluster": -4.96}, "agreement": "The slab's 3 methods with dispersion agree on the sign, and span 0.31 eV, or 6% of r²SCAN+rVV10's value. RPBE, without dispersion, has the same sign as r²SCAN+rVV10.", "zero_point_term_to_add_eV": {"r²SCAN+rVV10": 0.04}}], "rate_constants": {"about": "log₁₀ of rates in s⁻¹ over one saddle at one site, by harmonic transition-state theory. Each takes its method's energies, and r²SCAN+rVV10's quantum vibrations of the atoms that the zero-point terms cover, with those under 50 cm⁻¹ raised to that. The spread is that of the methods with dispersion. It isn't the whole error, since tunnelling, other paths, anharmonic motion and the other atoms' entropy are left out. None is given where a barrier is too low for the theory, or from a molecule that the method binds by under 3kT. They haven't been checked against measurements, and aren't rates of growth or etching.", "tables": [{"of": "From the gas over the saddle. It's for a free site and an ideal gas at 1 Torr, and holds while adsorbed molecules mostly desorb again. None is given where they would mostly fill the site.", "rates": [{"celsius": 25, "log10_per_second": {"r²SCAN+rVV10": -7.2, "HSE06-D3(BJ)": -15.0, "rev-vdW-DF2": -4.2, "RPBE": -11.4}, "spread_in_decades": 10.8}, {"celsius": 250, "log10_per_second": {"r²SCAN+rVV10": -2.6, "HSE06-D3(BJ)": -7.1, "rev-vdW-DF2": -1.0, "RPBE": -5.1}, "spread_in_decades": 6.1}, {"celsius": 600, "log10_per_second": {"r²SCAN+rVV10": 0.0, "HSE06-D3(BJ)": -2.7, "rev-vdW-DF2": 1.0, "RPBE": -1.5}, "spread_in_decades": 3.7}]}, {"of": "From the path's start over the saddle. The molecule can desorb instead, so this doesn't rank gases by how readily they react.", "rates": [{"celsius": 25, "log10_per_second": {"r²SCAN+rVV10": -0.8, "HSE06-D3(BJ)": -7.9, "rev-vdW-DF2": 2.4, "RPBE": null}, "spread_in_decades": 10.3}, {"celsius": 250, "log10_per_second": {"r²SCAN+rVV10": 4.7, "HSE06-D3(BJ)": 0.6, "rev-vdW-DF2": 6.5, "RPBE": null}, "spread_in_decades": 5.9}]}, {"of": "Backwards from the path's end over the saddle.", "rates": [{"celsius": 25, "log10_per_second": {"r²SCAN+rVV10": -77.8, "HSE06-D3(BJ)": -83.4, "rev-vdW-DF2": -69.7, "RPBE": -68.1}, "spread_in_decades": 13.7}, {"celsius": 250, "log10_per_second": {"r²SCAN+rVV10": -38.8, "HSE06-D3(BJ)": -42.0, "rev-vdW-DF2": -34.2, "RPBE": -33.3}, "spread_in_decades": 7.8}, {"celsius": 600, "log10_per_second": {"r²SCAN+rVV10": -18.1, "HSE06-D3(BJ)": -20.0, "rev-vdW-DF2": -15.3, "RPBE": -14.8}, "spread_in_decades": 4.7}]}]}, "notes": ["CCSD(T) on a cluster gave no energy for the saddle. A closed shell or a doublet on the cluster can't stand for the slab's spin.", "ωB97M-V on a cluster gave no energy for the saddle. A closed shell or a doublet on the cluster can't stand for the slab's spin."], "states": {"about": "All of these are r²SCAN+rVV10's, unless a key names another method. An atom's number is its place in the cell, and a bonded neighbour is any atom within about 1.3 times the sum of the covalent radii, which at a saddle can be a mere contact. Energies count from the surface before the step, with any arriving gas far away. An imaginary wavenumber is from DFT's curvature along a direction that the optimiser's model gave, so its size is roughly a lower limit. Stiff vibrations are the harmonic ones above 1300 cm⁻¹, of the atoms around the reacting bonds alone. An atom's moment is that within its Voronoi cell. A slab's gap and edges are those of the whole thin slab at its k-points, surface states and underside included, so they aren't the material's own. Those points omit Γ, so they can overstate even the slab's gap, and serve only to compare states. Where a molecule has no bound empty level, its LUMO is a state of its box. The dipole is the whole cell's, and is positive where its positive end is on top. Bader's charges are left out where their basins were doubtful, and on a slab with covalent bonds between like atoms, where their signs can mislead. Hirshfeld's are on another scale, and are usually several times smaller. ", "in_order": [{"state": "the surface before the step", "is": "a minimum", "stiff_vibrations_per_cm": [2145, 2145, 2150], "bonded_neighbours_Å": {"Si49": "H73 1.49, Si56 2.34, Si58 2.34, Si46 2.35"}, "hirshfeld_charges_e": {"Si49": 0.07}, "gap_eV": {"r²SCAN+rVV10": 2.07, "HSE06-D3(BJ)": 2.51}, "band_edges_from_the_vacuum_eV": {"r²SCAN+rVV10": {"highest_filled": -5.31, "lowest_empty": -3.23}, "HSE06-D3(BJ)": {"highest_filled": -5.54, "lowest_empty": -3.03}}, "dipole_e_Å": 0.0}, {"state": "the arriving gas", "is": "a molecule of H₂O₂", "lengths_Å": {"O85–O86": 1.45}, "stiff_vibrations_per_cm": [1326, 1430, 3721, 3733], "bonded_neighbours_Å": {"O85": "H87 0.97, O86 1.45", "O86": "H88 0.97, O85 1.45"}, "hirshfeld_charges_e": {"O85": -0.16, "O86": -0.16}, "homo_lumo_gap_eV": {"r²SCAN+rVV10": 5.91, "HSE06-D3(BJ)": 7.35}}, {"state": "the path's start", "is": "a minimum", "energy_eV": -0.2, "lengths_Å": {"O85–O86": 1.45, "Si49–O85": 3.31}, "stiff_vibrations_per_cm": [1316, 1429, 2118, 2146, 2177, 3657, 3733], "bonded_neighbours_Å": {"Si49": "H73 1.49, Si56 2.34, Si58 2.35, Si46 2.35", "O85": "H87 0.97, O86 1.45", "O86": "H88 0.97, O85 1.45"}, "hirshfeld_charges_e": {"Si49": 0.07, "O85": -0.14, "O86": -0.14}, "gap_eV": {"r²SCAN+rVV10": 2.07, "HSE06-D3(BJ)": 2.51}, "dipole_e_Å": 0.21}, {"state": "the saddle", "is": "a saddle", "energy_eV": 0.6, "lengths_Å": {"O85–O86": 1.77, "Si49–O85": 1.92}, "imaginary_wavenumber_per_cm": 518, "stiff_vibrations_per_cm": [2119, 2132, 2134, 3694, 3735], "bonded_neighbours_Å": {"Si49": "H73 1.49, O85 1.92, Si58 2.34, Si46 2.47, Si56 2.47", "O85": "H87 0.97, Si49 1.92", "O86": "H88 0.97"}, "hirshfeld_charges_e": {"Si49": 0.11, "O85": -0.11, "O86": -0.22}, "moments_muB": {"cell": 0.0, "O86": -0.19}, "gap_eV": {"r²SCAN+rVV10": 0.78, "HSE06-D3(BJ)": 1.14}, "dipole_e_Å": -0.04}, {"state": "the path's end", "is": "a minimum", "energy_eV": -4.82, "lengths_Å": {"O85–O86": 2.92, "Si49–O85": 1.65}, "stiff_vibrations_per_cm": [1628, 2173, 2181, 2189, 3696, 3841], "bonded_neighbours_Å": {"Si49": "H73 1.49, O85 1.65, Si58 2.31, Si46 2.37", "O85": "Si56 1.65, Si49 1.65", "O86": "H88 0.96, H87 0.97"}, "hirshfeld_charges_e": {"Si49": 0.22, "O85": -0.28, "O86": -0.3}, "gap_eV": {"r²SCAN+rVV10": 2.04, "HSE06-D3(BJ)": 2.47}, "dipole_e_Å": -0.06, "other_bonds_since_the_reactants": "Si56–O85 and O86–H87 formed, and Si49–Si56 and O85–H87 parted"}]}, "structures": {"about": "Positions in Å of the reacting groups and the atoms that hold them, with the vacuum along +z. The minima and saddles are r²SCAN+rVV10's. The slab is periodic in its plane, so two bonded atoms may be printed a cell apart.", "the path's start": "Si46 5.77 2.73 12.97; Si49 5.76 4.08 14.89; Si56 3.84 5.43 14.87; Si58 7.68 5.42 14.87; H73 5.76 3.18 16.07; O85 5.71 5.44 17.90; O86 6.87 4.65 18.26; H87 6.14 6.19 17.45; H88 6.82 4.70 19.23", "the saddle": "Si46 5.73 2.83 13.03; Si49 5.83 4.10 15.15; Si56 3.77 5.43 14.87; Si58 7.75 5.43 14.88; H73 6.00 2.82 15.91; O85 5.36 4.85 16.84; O86 6.40 4.69 18.27; H87 5.41 5.82 16.87; H88 5.87 3.97 18.65", "the path's end": "Si46 5.76 2.74 12.99; Si49 6.08 3.91 15.01; Si56 3.54 5.59 15.01; Si58 7.79 5.46 14.85; H73 6.44 2.87 16.01; O85 4.80 4.74 15.66; O86 6.23 5.24 18.15; H87 5.53 5.12 17.51; H88 6.01 4.64 18.88"}, "notes_on_the_results": {"doubts": ["By the path's end, Si49–Si56 and O85–H87 parted too. The search didn't ask for that, and the energies include it."]}, "run_times": ["search for the step's paths with the learned potential PET-MAD and D3(BJ), 2 runs (88 atoms): 2,946 to 5,400 s each on 16 vCPUs (AMD EPYC).", "starts for a second search with the learned potential PET-MAD and D3(BJ), 2 runs (88 atoms): 253 to 267 s each on 8 vCPUs (AMD EPYC).", "searches for saddles and their ends with a learned potential, and not DFT, 2 runs (88 atoms): 85 to 225 s each on one shared H100.", "search for the lowest product with the learned potential PET-MAD and D3(BJ) (88 atoms): 371 s on 16 vCPUs (AMD EPYC).", "single points of a molecule or a capped cluster in HSE06-D3(BJ), ωB97M-V, r²SCAN+rVV10, in a triple-zeta basis, in PySCF, 4 runs (4 to 24 atoms): 19 to 393 s each on 8 vCPUs (AMD EPYC, Intel Xeon).", "CCSD(T) of a molecule or a capped cluster in a triple-zeta basis, with MP2 in a quadruple-zeta one, in PySCF, 2 runs (4 to 20 atoms): 10 to 346 s each on 8 vCPUs (AMD EPYC).", "CCSD(T) of a molecule or a capped cluster in a triple-zeta basis, with MP2 in a quadruple-zeta one, in PySCF, 2 runs (24 atoms): 640 to 916 s each on 16 vCPUs (AMD EPYC, Intel Xeon).", "search for open lines to the bond with the learned potential PET-MAD and D3(BJ) (88 atoms): 458 s on 16 vCPUs (Intel Xeon).", "search for an intact product with the learned potential PET-MAD and D3(BJ) (88 atoms): 399 s on 16 vCPUs (Intel Xeon)."]}